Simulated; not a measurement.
{"formula": "SrAgSb", "space_group": "P-62m", "property": "relaxed structure and formation energy", "method": {"name": "r²SCAN+rVV10", "program": "dft"}, "notes": ["A learned potential took the relaxation's first steps, and DFT finished it. No distortion of lower symmetry was looked for, except any that an order of spins or orbitals brings, so the crystal may be unstable against one.", "The values with spin–orbit coupling rest on a further run, with no atom moved. All the others leave it out.", "The hull is built from a list of measured and predicted phases of these elements, in the same method. Most of those were relaxed by a learned potential and then loosely by DFT, which in a few left the potential's cell as it was.", "In our tests the cohesive energies of 22 transition metals missed by 0.4 eV per atom on average, and a compound carries its elements' errors in proportion.", "A label such as Sb1 counts that element's sites, in the structure's order.", "The formation energy is relative to fcc Sr (ferromagnetic in r²SCAN+rVV10, unlike the real metal; the moments lower that metal by about 8 meV per Sr atom), fcc Ag and rhombohedral Sb.", "Its two gaps alone don't show whether spin–orbit coupling has inverted the bands."], "caution": "Some of these results are doubtful; see the notes after them.", "structure": {"cell": {"a": 7.698, "c": 4.714}, "sites": [["Sr", "3f", 0.4228, 0, 0], ["Ag", "3g", 0.7582, 0, 0.5], ["Sb", "1a", 0, 0, 0], ["Sb", "2d", "1/3", "2/3", 0.5]], "relaxed_in": "r²SCAN+rVV10", "before_relaxation": {"source": "a calculated one from the Open Quantum Materials Database", "space_group": "P-62m", "cell": {"a": 7.72, "c": 4.736}, "sites": [["Sr", "3f", 0.4238, 0, 0], ["Ag", "3g", 0.7577, 0, 0.5], ["Sb", "1a", 0, 0, 0], ["Sb", "2d", "1/3", "2/3", 0.5]]}}, "values": {"formation_energy_eV_per_atom": -0.813, "energy_above_hull_meV_per_atom": 57, "cohesive_energy_eV_per_atom": 3.45, "band_gap_eV": 0.0, "states_at_fermi_level_per_eV_per_atom": 0.003, "unenhanced_sommerfeld_coefficient_mJ_per_K2_per_mol_of_atoms": 0.008, "density_g_per_cm3": 6.53, "volume_Å3_per_atom": 26.88, "magnetic_order": "none", "formation_energy_with_spin_orbit_eV_per_atom": -0.812, "band_gap_with_spin_orbit_eV": 0.1, "dimensions_of_bonding": 3, "is_polar": false, "nearest_neighbours_Å": {"Ag–Sb": 2.98, "Sr–Sb": 3.26}, "neighbours": {"Sr": "5 Sb (1 at 3.26 and 4 at 3.29 Å), 6 Ag (2 at 3.50 and 4 at 3.68 Å) and 4 Sr at 3.98 Å", "Ag": "4 Sb (2 at 2.98 and 2 at 3.00 Å), 2 Ag at 3.22 Å and 6 Sr (2 at 3.50 and 4 at 3.68 Å)", "Sb1": "6 Ag at 3.00 Å and 3 Sr at 3.26 Å", "Sb2": "3 Ag at 2.98 Å and 6 Sr at 3.29 Å"}, "lowest_mixture_of_other_formulas": [{"formula": "SrSb", "space_group": "P-62m", "share_of_atoms": 0.667, "formation_energy_eV_per_atom": -1.161, "structure_is_by_analogy": true}, {"formula": "Ag", "share_of_atoms": 0.333}], "energy_above_that_mixture_meV_per_atom": -39}, "measured": ["Measured on SrAgSb (P63/mmc): volume 27.93 Å³/atom (diffraction)."], "notes_on_the_results": {"notes": ["The states at the Fermi level are averaged over about 0.1 eV. The mesh of k-points doesn't resolve so few, so they and the Sommerfeld coefficient are only rough.", "The crystal lies 57 meV per atom above another structure of this formula, one built by analogy with a form of CaAgSb, in space group P6_3/mmc. That structure has a formation energy of −0.870 eV per atom and 28.0 Å³ per atom, and is listed with 12 atoms in its primitive cell. On its own mesh of k-points, that structure's gap is 0.2 eV in r²SCAN+rVV10 (a full calculation, which looks between those k-points, may find it up to 1 eV narrower, or closed).", "No moments survive from a start with parallel spins.", "Any gap is under 0.05 eV, as the valence and conduction bands touch or nearly do. They are at most 0.01 eV apart.", "Its bands, in r²SCAN+rVV10, touch or overlap only slightly, and that functional can close a real gap."], "on_the_method": {"known_error": "On compounds with a large volume per atom in our tests, it missed measured formation enthalpies by 0.06 eV per atom and volumes by 1.7% on average. Its competing phases and elements may have used any of our builds. Put on one zero, their energies agreed within 0.13 meV per atom in nine of ten, but about one magnetic run in fifty ended in another state."}}, "run_times": {"relaxation_and_ground_state": ["The learned potential PET-MAD, first guess at the structure, which DFT may not use (9 atoms): 13 s on 4 vCPUs (AMD EPYC).", "r²SCAN+rVV10 single point, 5 runs (9 atoms): from 11 s (288 k-points) to 19 s (45 k-points, spin-polarised) on 4 vCPUs, summing to 67 s.", "r²SCAN+rVV10 relaxation (9 atoms, 96 k-points, 5 steps): 10 s on 4 vCPUs (AMD EPYC).", "r²SCAN+rVV10 single point with band energies, 2 runs (9 atoms, 112 k-points): 7 s (bands at 76 k-points) and 16 s (bands at 273 k-points) on 16 vCPUs (AMD EPYC).", "r²SCAN+rVV10 single point with band energies, 4 runs (9 atoms, 112 k-points): from 10 s (bands at 15 k-points) to 15 s (bands at 24 k-points) on 4 vCPUs (AMD EPYC), summing to 49 s.", "r²SCAN+rVV10 single point with density of states (9 atoms, 96 k-points, 768-point k-mesh for the density of states): 24 s on 4 vCPUs (AMD EPYC).", "r²SCAN+rVV10+SOC single point with density of states (9 atoms, 96 k-points, 768-point k-mesh for the density of states): 18 s on 16 vCPUs (AMD EPYC).", "r²SCAN+rVV10+SOC single point with band energies, 2 runs (9 atoms, 96 k-points): 9 s (with a search for the band edges over many further k-points) and 10 s (bands at 9 k-points) on 16 vCPUs (AMD EPYC).", "Together these used 27 vCPU-minutes."]}}